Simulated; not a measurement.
{"formula": "Hf2SnC", "space_group": "P6_3/mmc", "property": "the elastic constants, and the bulk, shear and Young's moduli, in HSE06", "method": {"name": "small strains in HSE06, starting from the crystal as relaxed in HSE06", "program": "dft", "run_in": "HSE06", "as_run": ["The DFT code strained the relaxed crystal in HSE06. Its stresses are corrected for a coarse k-mesh by runs of r²SCAN. r²SCAN has next to no gap there, so that correction is rough."], "in_general": "The crystal is relaxed in HSE06, with D3 dispersion if its ground state is in HSE06+D3 or has layers, chains or molecules, and strained slightly along each independent direction, in its magnetic order. Each cell's atoms are relaxed on a coarse k-mesh, and r²SCAN's change of stress on a fine one corrects for that, except in magnetic, correlated or nearly gapless insulators. The moduli are Hill's means at 0 K. The DFT code relaxes the crystal and each strained cell's atoms, and gives the stresses. Our own scripts combine them and fit the constants.", "caveats": ["Those differ slightly, which adds to the error of any difference between the runs, and can by itself fail a check."]}, "caution": "Some of these results are doubtful; see the notes after them.", "structure": {"cell": {"a": 3.316, "c": 14.546}, "sites": [["Hf", "4f", "1/3", "2/3", 0.5847], ["Sn", "2c", "1/3", "2/3", 0.25], ["C", "2a", 0, 0, 0]], "relaxed_in": "HSE06", "starting_structure": "a calculated one from the Materials Project"}, "values": {"bulk_modulus_in_HSE06_in_GPa": 148, "shear_modulus_in_HSE06_in_GPa": 92, "Young's_modulus_in_HSE06_in_GPa": 229}, "notes_on_the_results": {"notes": ["The DFT code strained the relaxed crystal in HSE06. Its stresses are corrected for a coarse k-mesh by runs of r²SCAN. r²SCAN has next to no gap there, so that correction is rough.", "Elastic constants in GPa (atoms relaxed under strains of about 2%, x along a and y in the plane of a and b): C₁₁ = 262, C₁₂ = 69.9, C₁₃ = 105, C₃₃ = 253, C₄₄ = 102.", "A polycrystal, by Hill's mean: bulk modulus 148 GPa, shear modulus 92.3 GPa, Young's modulus 229 GPa, Poisson's ratio 0.24.", "With 128 k-points on the coarse mesh in place of 98, the bulk and shear moduli are 148 and 93.7 GPa, and single strains' stiffnesses move by up to 4%.", "Held at the hybrid's lattice and not its own, and with its atoms relaxed, r²SCAN gives a bulk modulus of 147 GPa and a shear modulus of 92.3 GPa."], "on_the_method": {"caveats": ["With 128 k-points on the coarse mesh in place of 98, the bulk and shear moduli are 148 and 93.7 GPa, and single strains' stiffnesses move by up to 4%."]}}, "run_times": {"this_calculation": ["r²SCAN relaxation in a fixed cell for the elastic constants, 5 runs (8 atoms, 2,000 k-points, 4 steps): 28 s to 3.5 min each on 16 vCPUs, summing to 7.5 min.", "HSE06 relaxation in a fixed cell for the elastic constants, 4 runs (8 atoms, 98 k-points): from 77 s (3 steps) to 3.2 min (4 steps) on 16 vCPUs, summing to 8.6 min.", "r²SCAN single point for the elastic constants, 8 runs (8 atoms): from 5 s (98 k-points) to 7 s (128 k-points) on 4 vCPUs (AMD EPYC), summing to 46 s.", "r²SCAN single point for the elastic constants, 2 runs (8 atoms, 2,000 k-points): 15 s each on 4 vCPUs (AMD EPYC).", "r²SCAN single point for the elastic constants, 2 runs (8 atoms, 2,000 k-points): 27 to 61 s each on 16 vCPUs.", "HSE06 single point for the elastic constants, 4 runs (8 atoms, 128 k-points): 32 to 78 s each on 16 vCPUs, summing to 3.5 min.", "Together these used 5.7 vCPU-hours."]}}